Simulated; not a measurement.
{"formula": "Rb3CaGe2Cl9", "space_group": "P-3m1", "property": "Bader charges", "method": {"name": "r²SCAN+rVV10, with Bader's analysis of the density", "program": "our DFT code", "known_error": "In our tests on over 100 crystals, our DFT code's and VASP's mean charges of an element differed by 0.01 e in the median, and by about 0.3 e at most, in perchlorates, where our DFT code's match a calculation with all the electrons."}, "notes": ["Sites are numbered by element in the order of the structure's list, and are given only where an element's atoms differ by 0.05 e or more.", "A Bader charge is not an oxidation state: in a salt it's usually smaller, and in an alloy it also counts how the atoms share the space.", "Our own script averages the atoms' charges, and gives any maximum of the density on a bond between two like atoms of a non-metal or metalloid to those atoms.", "The remaining notes are on the crystal's structure and ground state.", "The gap of a halide in r²SCAN+rVV10 is typically 25 to 35% too narrow, by our tests."], "values": {"mean_charges_e": {"Rb": 0.9, "Ca": 1.56, "Ge": 1.2, "Cl": -0.74}, "charges_of_unlike_sites_e": {"Cl1": -0.7, "Cl2": -0.76}, "mean_basin_volumes_Å3": {"Rb": 30.7, "Ca": 12.4, "Ge": 15.2, "Cl": 33.3}}, "structure": {"cell": {"a": 7.425, "c": 9.098}, "sites": [["Rb", "1a", 0, 0, 0], ["Rb", "2d", "1/3", "2/3", 0.33], ["Ca", "1b", 0, 0, 0.5], ["Ge", "2d", "1/3", "2/3", 0.8378], ["Cl", "3e", 0.5, 0, 0], ["Cl", "6i", 0.1688, 0.8312, 0.6698]], "relaxed_in": "r²SCAN+rVV10", "starting_structure": "a calculated one from the Alexandria database"}, "ground_state": {"method": "r²SCAN+rVV10", "program": "our DFT code", "energy_above_hull_meV_per_atom": 55, "magnetic_order": "none"}, "run_times": {"this_property": ["Our DFT code, r²SCAN+rVV10 single point with Bader charges (15 atoms, 100 k-points): 14 s on 4 vCPUs (AMD EPYC)."]}}